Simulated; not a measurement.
{"formula": "Ca3IrCu2", "space_group": "Pnma", "property": "Bader charges", "method": {"name": "r²SCAN, with Bader's analysis of the density", "program": "our DFT code", "known_error": "In our tests on over 100 crystals, our DFT code's and VASP's mean charges of an element differed by 0.01 e in the median, and by about 0.3 e at most, in perchlorates, where our DFT code's match a calculation with all the electrons."}, "notes": ["Sites are numbered by element in the order of the structure's list, and are given only where an element's atoms differ by 0.05 e or more.", "A Bader charge is not an oxidation state: in a salt it's usually smaller, and in an alloy it also counts how the atoms share the space.", "Our own script averages the atoms' charges, and gives any maximum of the density on a bond between two like atoms of a non-metal or metalloid to those atoms.", "Electrons between the atoms, as in an electride, count as an atom's unless the density has a maximum there.", "The values leave out spin–orbit coupling."], "structure": {"cell": {"a": 11.582, "b": 4.212, "c": 11.747}, "sites": [["Ca", "4c", 0.0559, 0.25, 0.1251], ["Ca", "4c", 0.2167, 0.25, 0.7927], ["Ca", "4c", 0.3866, 0.25, 0.0491], ["Ir", "4c", 0.1261, 0.25, 0.3659], ["Cu", "4c", 0.2985, 0.25, 0.4853], ["Cu", "4c", 0.4724, 0.25, 0.8116]], "relaxed_in": "r²SCAN", "starting_structure": "a calculated one from the Alexandria database"}, "values": {"mean_charges_e": {"Ca": 1.32, "Ir": -1.77, "Cu": -1.09}, "charges_of_unlike_sites_e": {"Cu1": -1.33, "Cu2": -0.85}, "mean_basin_volumes_Å3": {"Ca": 16.0, "Ir": 32.3, "Cu": 31.5}}, "ground_state": {"method": "r²SCAN", "program": "our DFT code", "energy_above_hull_meV_per_atom": 52, "magnetic_order": "none"}, "run_times": {"this_property": ["Our DFT code, r²SCAN single point with Bader charges (24 atoms, 144 k-points): 22 s on 16 vCPUs (AMD EPYC)."]}}